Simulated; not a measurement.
{"formula": "Fe2CoPd3", "space_group": "Cmmm", "property": "optical response and colour of a metal", "method": {"name": "r²SCAN", "program": "dft", "known_error": "In our tests on 21 metals, its reflectance near 633 nm missed the measured one by 4 percentage points in the median, but by 19 to 28 in copper, TiN and AuAl₂, and in an earlier test by 38 in VN."}, "notes": ["The spectrum is that of independent particles, without local fields or spin–orbit coupling. The free electrons' damping isn't calculated, but taken as 0.1 eV. The transitions between bands are smeared by 0.1 eV, and their lifetimes, which would smooth peaks and dips, are left out.", "A reflectance is a flat surface's at normal incidence, and the colour is that of its mirror reflection in daylight. They and ε are means over polarisations. The film is free-standing and has that mean ε, and the sunlight is AM1.5G. The sphere is far smaller than the wavelength, and a value for a range is a mean over photon energy.", "These are the figures of the magnetic order that is given, and can change much with that order. The plasma energy and colour can be far off if the moments are false.", "The lowest plasmon is taken as the first energy at which ε₁ rises through zero with an ε₂ under 2, or under 5 if that zero is sharp.", "The remaining notes are on the crystal's structure and ground state.", "r²SCAN puts the magnetic metals Cr, Fe and Co too low in energy beside many of their compounds, so one that has been made can seem unstable, most of all where that element is among its competing phases.", "r²SCAN can give a metal moments that are too large, or that the real one lacks, and can choose the wrong order."], "structure": {"cell": {"a": 3.771, "b": 11.561, "c": 3.728}, "sites": [["Fe", "4i", 0, 0.3391, 0], ["Co", "2a", 0, 0, 0], ["Pd", "2c", 0.5, 0, 0.5], ["Pd", "4j", 0, 0.1669, 0.5]], "relaxed_in": "r²SCAN", "starting_structure": "a calculated one from the Alexandria database"}, "values": {"unscreened_plasma_energy_of_free_electrons_eV": 6.14, "least_unscreened_plasma_energy_over_polarisations_eV": 5.81, "polarisation_of_plasmon_and_onset": "along c", "lowest_plasmon_eV": null, "interband_onset_eV": null, "reflectance_percent": {"450 nm": 59, "550 nm": 62, "633 nm": 63, "650 nm": 63}, "permittivity_at_633_nm": {"ε1": -7.2, "ε2": 25}, "interband_ε2": {"0.5 eV": 27, "0.75 eV": 25, "1 eV": 29, "1.25 eV": 32, "1.5 eV": 31, "2 eV": 24, "3 eV": 14, "5 eV": 6.0}, "plasmonic_quality_−ε1/ε2_at_633_nm": 0.29, "colour_CIELAB": {"L*": 83, "a*": 0, "b*": 2, "C*": 2}, "sunlight_absorbed_by_an_opaque_piece_percent": 34, "daylight_through_a_10_nm_film_percent": 19, "width_of_hyperbolic_range_eV": 0.0, "absorption_of_a_small_sphere_in_water_um2_per_um3": {"400 to 700 nm": 14, "700 to 1350 nm": 4.5}, "mean_interband_ε2_from_800_to_2500_nm": 29}, "ground_state": {"method": "r²SCAN", "program": "dft", "energy_above_hull_meV_per_atom": 93, "magnetic_order": "ferromagnetic"}, "notes_on_the_results": {"notes": ["The free electrons' plasma energy is 6.14 eV (6.0 along a, 5.8 along b and 6.6 along c). The plasmon is given for light polarised along c, where the crystal conducts best. That polarisation's ε₁ first rises through zero at 9.62 eV, but with an ε₂ of 2.1 that is too damped to count as a plasmon. With such a loss a zero counts only if its width is under a fifth of its energy, and this one's width is 6.78 eV. That polarisation has no plasmon up to 24 eV.", "Up to 8 eV, the mean ε₂ of the transitions between bands has a local peak of 33 at 1.3 eV. For light polarised along c, the ε₂ of the transitions between bands is already over 1 at 0.3 eV, the lowest energy that is looked at, so no onset is given.", "At 633 nm, depending on the polarisation, it reflects 64% along a, 65% along b and 60% along c, a contrast of 4 points by the unrounded values.", "The absorption of a small sphere of it in water has no strong, clear peak between 0.5 and 5 eV, but rises to 88 μm² per μm³ by 5 eV. The sphere's plasmon needs ε₁ near −3.5 and a small ε₂."]}, "run_times": {"this_property": ["r²SCAN single point with independent-particle optics (6 atoms, 1,080 k-points, 540-point k-mesh for the optics, 114 bands, k·p interpolation between the k-points, spin-polarised): 2.4 min on 4 vCPUs (AMD EPYC)."]}}